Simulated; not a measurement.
{"material": "amorphous SiO₂/largely crystalline HfO₂ with an oxide layer of 75% Eu and 25% La", "family": "dipole layers between amorphous silica and largely crystalline hafnia", "design": {"dopant": "Eu", "codopant": "La", "share": 25}, "added_cations_1e14_per_cm2": {"Eu": 5.44, "La": 1.81}, "method": "Learned potentials made this structure. NEP89 quenched the two films, and PET-MAD relaxed them, and then, with every mass set to 25 u, melted the middle of the stack at 5000 K, held it at 3200 K for 4.5 ps, cooled it to 1400 K in 9 ps and then to 100 K, and relaxed it. r²SCAN in VASP at 420 eV (PAW, Γ point, dipole correction) then relaxed it for up to 12 steps, towards 0.12 eV/Å. Atoms tagged 0 stayed where the potentials put them, and those tagged 2 moved as one body. A threshold shift is the vacuum step of a blank, which is the same stack with a layer of HfO₂, less this stack's. The learned potential is poor for open 4f shells, so it melted Y in place of Eu, and only the DFT relaxation tells the two apart. There Eu is trivalent, with its 4f electrons held in the core, so their levels are left out of the gap. Our DFT code has no PAW file of Eu, Gd or Yb with 4f in the core, so VASP calculated these cells. The undoped ones are our DFT code's.", "check_against_measurements": "This method missed its check: for six elements, differences between mean shifts were 0.32 V off, where 0.25 was allowed and predicting no change gives 0.44. That supports a large change's direction, and not its size. The other quantities are unchecked. No measured shift was compared for Eu.", "limits": "There is no silicon channel, gate metal or fixed charge, and the layer was put at the interface by hand. The potentials have no explicit long-range electrostatics. PET-MAD's energies favour large dipoles more than r²SCAN's do, so it probably exaggerates differences between layers. The slab's free faces can set its gap. The melt's height is fixed by an assumed volume for each oxide, which the added thickness mostly repeats.", "note": "This is one small glass. Its step scatters from glass to glass by 0.6 to 1.2 V, depending on the layer, so only the mean of many is a prediction. A state's shares are of its weight inside VASP's PAW spheres, and another division would give other shares.", "zero_of_the_shifts": "The blank only adds HfO₂ to HfO₂, which should shift nothing, yet its vacuum step lies 0.26 ± 0.05 V from that of the stack with no layer, for an unknown cause. So the zero of these shifts is unsure by about that much, and those from the blank were mostly more negative than the measured ones.", "threshold_shift_of_all_cells_V": {"mean": -0.453, "standard_error": 0.068, "cells": 128, "mean_from_the_stack_with_no_layer": -0.188}, "r2SCAN": {"vacuum_step_hafnia_less_silica_eV": -0.836, "slab_gap_eV": 4.068, "highest_filled_state_shares": {"O": 0.85, "Si": 0.0, "Hf": 0.03, "Eu": 0.05, "La": 0.06}, "lowest_empty_state_shares": {"O": 0.13, "Si": 0.0, "Hf": 0.86, "Eu": 0.0, "La": 0.0}, "threshold_shift_V": -1.026, "largest_force_left_eV_per_angstrom": 0.267, "dopants": {"Eu": {"effective_coordination_number": 5.5, "oxygen_bond_angstrom": 2.316, "share_of_its_oxygens_on_Si": 0.36, "share_of_its_oxygens_on_Hf": 0.64}, "La": {"effective_coordination_number": 3.72, "oxygen_bond_angstrom": 2.336, "share_of_its_oxygens_on_Si": 0.4, "share_of_its_oxygens_on_Hf": 0.4}}, "Si_O_Si_bridges": 43, "oxygens_on_one_Si": 10, "O_O_bonds": 0}, "structure_from_the_learned_potentials": {"cell_angstrom": [10.5, 10.5, 29.0], "elements": "O O O O Si O Si O O O O O Si O O Si Si Si O Si Si O O O Si O Si O O Si O O O Si O O O O O Si Si O O Si O O O O O Si Si O O O O O O Si Si O Si O O O Si Si O O Si O O Si O Hf Hf O O O O O O O O O O O O Hf O O Hf Hf O O O Hf Hf O O Hf O Hf Hf O Hf Hf Hf Hf O O Hf O Hf O O O O O O O O O O Hf O O O O Hf Hf Hf Hf O O O O Hf O Hf O O Hf O O O O Eu O O La O O Eu La Eu O O O Eu Eu O Eu O O", "tags": "01001111001000010100011011110001001000001110110010001011111100011010110121211222221112211222122211121112112111222212111121112122211212222221211111111111111111111111", "positions_angstrom": [[7.958, 3.794, 7.46], [6.258, 8.687, 9.855], [5.118, 6.359, 5.16], [9.864, 5.05, 5.91], [2.841, 9.84, 9.322], [1.27, 3.02, 9.9], [3.75, 4.616, 10.211], [4.685, 2.678, 18.23], [9.252, 0.925, 7.612], [0.346, 1.408, 5.479], [5.111, 5.525, 10.426], [6.62, 9.999, 7.474], [1.799, 3.466, 8.423], [5.679, 4.941, 7.249], [5.818, 0.955, 5.301], [0.969, 8.316, 11.327], [1.825, 1.175, 6.156], [6.718, 9.981, 10.776], [1.164, 7.209, 6.367], [4.845, 2.131, 5.852], [5.746, 4.946, 5.616], [6.636, 3.856, 9.516], [7.194, 4.936, 11.898], [1.703, 10.051, 6.162], [2.363, 2.152, 10.787], [2.206, 0.518, 15.964], [8.728, 0.881, 14.655], [7.888, 6.412, 9.781], [5.318, 7.782, 7.49], [0.31, 5.913, 6.941], [3.46, 8.271, 5.815], [3.694, 3.175, 11.066], [8.858, 8.914, 8.641], [5.643, 9.071, 8.423], [2.369, 9.08, 10.729], [2.117, 8.838, 8.241], [7.311, 4.863, 5.152], [4.976, 3.59, 5.1], [1.847, 2.175, 7.444], [2.095, 8.552, 6.642], [9.161, 7.379, 9.223], [0.191, 9.434, 12.197], [7.378, 0.506, 9.656], [9.296, 1.217, 5.982], [8.895, 2.363, 15.219], [3.337, 4.06, 8.735], [4.357, 10.012, 8.741], [9.771, 6.56, 7.967], [8.0, 9.532, 11.676], [6.4, 3.652, 7.933], [5.002, 7.804, 5.89], [8.697, 2.614, 5.406], [10.394, 7.59, 10.324], [8.28, 0.032, 5.433], [9.793, 0.357, 10.27], [4.498, 9.662, 14.534], [2.556, 5.523, 10.819], [8.81, 0.061, 8.956], [5.501, 0.484, 14.806], [1.64, 7.345, 12.409], [6.719, 10.214, 5.837], [3.318, 1.574, 5.578], [5.481, 2.404, 7.362], [2.116, 1.488, 12.207], [9.411, 10.351, 11.814], [8.514, 4.124, 5.964], [2.63, 0.889, 9.745], [6.064, 8.851, 5.212], [6.783, 5.26, 10.381], [5.448, 10.499, 11.584], [1.253, 4.799, 7.674], [1.946, 5.719, 12.332], [6.357, 2.385, 22.076], [9.0, 9.171, 19.698], [7.822, 2.382, 23.469], [6.784, 7.904, 16.618], [9.564, 10.395, 15.637], [1.104, 5.885, 22.079], [1.105, 9.39, 22.076], [1.107, 2.388, 22.086], [9.08, 9.398, 21.878], [3.868, 7.639, 23.835], [2.377, 0.613, 20.286], [9.933, 2.907, 17.879], [9.772, 5.461, 15.419], [6.674, 4.131, 23.898], [3.832, 9.399, 21.88], [8.663, 4.116, 16.198], [2.443, 5.892, 18.029], [3.867, 4.137, 23.846], [5.244, 7.633, 22.37], [7.827, 5.882, 23.468], [10.062, 8.938, 17.979], [1.43, 7.638, 23.888], [9.083, 2.386, 21.887], [5.238, 0.635, 22.368], [6.234, 4.105, 18.733], [8.675, 7.375, 13.666], [7.113, 0.364, 14.703], [10.488, 0.638, 22.371], [4.943, 7.709, 20.247], [6.184, 7.8, 18.432], [3.422, 9.49, 19.85], [6.68, 7.633, 23.894], [3.7, 5.915, 19.749], [3.306, 9.457, 16.415], [7.827, 9.387, 23.465], [3.367, 2.298, 19.847], [9.726, 0.64, 19.813], [10.4, 5.911, 18.2], [2.577, 5.885, 23.465], [6.354, 9.384, 22.08], [2.575, 2.386, 23.474], [9.114, 4.137, 23.842], [10.301, 4.092, 20.177], [1.423, 0.635, 23.897], [2.076, 9.552, 18.165], [2.477, 4.168, 19.891], [4.918, 0.647, 20.165], [7.703, 4.192, 20.164], [9.114, 0.635, 23.843], [10.293, 7.578, 20.204], [4.978, 4.195, 20.31], [8.985, 5.775, 19.679], [6.671, 0.635, 23.894], [1.656, 3.931, 16.363], [3.865, 0.638, 23.842], [1.426, 4.139, 23.9], [10.492, 7.638, 22.366], [8.97, 2.565, 19.675], [1.173, 7.589, 18.359], [10.491, 4.135, 22.374], [7.785, 7.357, 19.612], [9.081, 5.888, 21.882], [9.119, 7.639, 23.836], [3.834, 5.883, 21.882], [2.576, 9.39, 23.464], [3.832, 2.39, 21.888], [5.239, 4.132, 22.373], [3.128, 5.435, 13.426], [6.356, 5.881, 22.083], [1.137, 4.147, 18.317], [5.233, 5.911, 18.367], [7.374, 2.342, 18.43], [2.183, 7.825, 16.239], [5.01, 0.769, 16.335], [3.628, 0.047, 12.617], [7.829, 5.089, 17.81], [9.189, 0.858, 13.067], [5.363, 4.126, 13.577], [0.562, 4.989, 12.615], [4.601, 9.234, 18.062], [2.601, 5.65, 15.595], [8.838, 7.936, 15.684], [0.471, 0.582, 17.432], [4.822, 1.661, 13.901], [7.276, 9.646, 18.863], [2.028, 2.196, 18.236], [5.981, 0.718, 18.277], [3.355, 2.474, 16.363], [2.441, 7.639, 19.907], [8.999, 5.402, 13.258], [7.309, 4.493, 14.765], [4.308, 4.274, 15.567]]}, "structure_after_r2SCAN": {"cell_angstrom": [10.5, 10.5, 29.0], "elements": "O O O O Si O Si O O O O O Si O O Si Si Si O Si Si O O O Si O Si O O Si O O O Si O O O O O Si Si O O Si O O O O O Si Si O O O O O O Si Si O Si O O O Si Si O O Si O O Si O Hf Hf O O O O O O O O O O O O Hf O O Hf Hf O O O Hf Hf O O Hf O Hf Hf O Hf Hf Hf Hf O O Hf O Hf O O O O O O O O O O Hf O O O O Hf Hf Hf Hf O O O O Hf O Hf O O Hf O O O O Eu O O La O O Eu La Eu O O O Eu Eu O Eu O O", "tags": "01001111001000010100011011110001001000001110110010001011111100011010110121211222221112211222122211121112112111222212111121112122211212222221211111111111111111111111", "positions_angstrom": [[7.958, 3.794, 7.46], [6.265, 8.68, 9.845], [5.118, 6.359, 5.16], [9.864, 5.05, 5.91], [2.841, 9.859, 9.309], [1.282, 3.04, 9.906], [3.789, 4.637, 10.112], [4.862, 2.374, 17.985], [9.252, 0.925, 7.612], [0.346, 1.408, 5.479], [5.125, 5.58, 10.261], [6.62, 9.999, 7.474], [1.799, 3.466, 8.423], [5.679, 4.941, 7.249], [5.818, 0.955, 5.301], [0.963, 8.296, 11.292], [1.825, 1.175, 6.156], [6.7, 9.978, 10.775], [1.164, 7.209, 6.367], [4.845, 2.131, 5.852], [5.746, 4.946, 5.616], [6.64, 3.839, 9.513], [7.177, 4.944, 11.849], [1.703, 10.051, 6.162], [2.4, 2.195, 10.796], [2.264, 0.102, 15.696], [8.723, 0.724, 14.596], [7.882, 6.414, 9.738], [5.318, 7.782, 7.49], [0.31, 5.913, 6.941], [3.46, 8.271, 5.815], [3.721, 3.23, 11.012], [8.858, 8.914, 8.641], [5.643, 9.071, 8.423], [2.339, 9.077, 10.682], [2.117, 8.838, 8.241], [7.311, 4.863, 5.152], [4.976, 3.59, 5.1], [1.847, 2.175, 7.444], [2.095, 8.552, 6.642], [9.146, 7.379, 9.209], [0.209, 9.424, 12.162], [7.372, 0.506, 9.656], [9.296, 1.217, 5.982], [8.9, 2.162, 15.253], [3.356, 4.028, 8.664], [4.357, 10.012, 8.741], [9.771, 6.56, 7.967], [8.001, 9.518, 11.647], [6.4, 3.652, 7.933], [5.002, 7.804, 5.89], [8.697, 2.614, 5.406], [10.376, 7.552, 10.324], [8.28, 0.032, 5.433], [9.8, 0.348, 10.244], [4.586, 9.349, 14.309], [2.573, 5.573, 10.658], [8.797, 0.06, 8.949], [5.501, 0.192, 14.677], [1.717, 7.355, 12.347], [6.719, 10.214, 5.837], [3.318, 1.574, 5.578], [5.481, 2.404, 7.362], [2.123, 1.564, 12.219], [9.416, 10.327, 11.777], [8.514, 4.124, 5.964], [2.655, 0.902, 9.776], [6.064, 8.851, 5.212], [6.774, 5.277, 10.337], [5.414, 10.478, 11.56], [1.253, 4.799, 7.674], [2.24, 5.792, 12.244], [6.528, 2.018, 21.854], [9.159, 8.783, 19.496], [7.993, 2.015, 23.247], [6.916, 7.562, 16.435], [9.562, 10.164, 15.485], [1.275, 5.518, 21.858], [1.276, 9.022, 21.854], [1.278, 2.021, 21.864], [9.251, 9.031, 21.656], [4.04, 7.272, 23.613], [2.565, 0.261, 20.056], [10.068, 2.578, 17.758], [10.109, 5.374, 15.233], [6.846, 3.764, 23.676], [4.003, 9.032, 21.658], [9.026, 3.978, 16.093], [2.539, 5.486, 17.86], [4.038, 3.77, 23.624], [5.416, 7.266, 22.148], [7.998, 5.515, 23.246], [10.197, 8.553, 17.764], [1.601, 7.271, 23.666], [9.254, 2.019, 21.665], [5.41, 0.268, 22.146], [6.402, 3.747, 18.542], [8.963, 7.293, 13.445], [7.123, 0.197, 14.61], [10.66, 0.271, 22.149], [5.111, 7.333, 20.049], [6.315, 7.421, 18.25], [3.578, 9.119, 19.646], [6.851, 7.266, 23.672], [3.848, 5.543, 19.536], [3.382, 9.087, 16.247], [7.998, 9.02, 23.243], [3.569, 1.94, 19.632], [9.856, 0.267, 19.6], [10.523, 5.526, 17.987], [2.748, 5.518, 23.243], [6.525, 9.017, 21.858], [2.746, 2.019, 23.252], [9.285, 3.77, 23.62], [10.477, 3.74, 19.992], [1.594, 0.268, 23.675], [2.222, 9.195, 17.974], [2.672, 3.798, 19.735], [5.08, 0.286, 19.952], [7.877, 3.858, 19.975], [9.285, 0.268, 23.621], [10.458, 7.207, 19.993], [5.153, 3.807, 20.105], [9.148, 5.42, 19.5], [6.842, 0.268, 23.672], [1.537, 3.487, 16.19], [4.036, 0.271, 23.62], [1.597, 3.772, 23.678], [10.663, 7.271, 22.144], [9.113, 2.212, 19.51], [1.336, 7.205, 18.141], [10.662, 3.768, 22.152], [7.952, 6.976, 19.396], [9.252, 5.521, 21.66], [9.29, 7.272, 23.614], [4.005, 5.516, 21.66], [2.747, 9.023, 23.242], [4.003, 2.023, 21.666], [5.41, 3.764, 22.151], [3.538, 5.611, 13.186], [6.527, 5.514, 21.861], [1.298, 3.782, 18.206], [5.398, 5.536, 18.192], [7.532, 1.992, 18.311], [2.219, 7.458, 16.086], [4.968, 0.306, 16.213], [3.5, -0.105, 12.581], [7.999, 4.744, 17.622], [9.188, 0.849, 13.01], [5.499, 4.13, 13.635], [1.039, 4.933, 12.894], [4.721, 8.797, 17.871], [2.131, 5.312, 15.156], [8.952, 7.757, 15.538], [0.578, 0.278, 17.267], [4.771, 1.473, 13.953], [7.44, 9.234, 18.685], [2.198, 1.872, 18.068], [6.165, 0.338, 18.048], [3.43, 2.176, 16.1], [2.615, 7.268, 19.677], [9.201, 5.284, 13.076], [7.647, 4.43, 14.679], [4.143, 4.105, 15.338]]}, "run_times": ["melt and quench of 2 cells with the learned potential PET-MAD, 64 runs (164 atoms): 1,841 to 7,386 s each on 4 vCPUs (AMD EPYC, Intel Xeon).", "r²SCAN relaxation in VASP, 128 runs (164 atoms): 1,684 to 7,032 s each on 16 vCPUs (AMD EPYC, Intel Xeon).", "HSE06 single point in VASP, 4 runs (164 atoms): 1,469 to 5,395 s each on 16 vCPUs (AMD EPYC, Intel Xeon)."]}